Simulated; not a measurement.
{"formula": "Y6N5", "space_group": "C2/m", "property": "vacancy", "of": {"defect": "Y vacancy", "site": ["Y", "8j", 0.2416, 0.1738, 0.2466], "charge": 0}, "method": {"name": "r²SCAN supercell, relaxed in a fixed cell", "program": "dft", "known_error": "In 25 pure metals the vacancy's energy was 0.3 eV from the measured one on average and up to 1.1 eV off; no alloy or metallic compound was checked, and of magnetic compounds only two oxides, whose O vacancies were 0.3 and 0.9 eV too high."}, "notes": ["It is in a supercell of 55 atoms that repeats every 9.9 Å.", "Its cell was run without spin, so no moment was looked for.", "An element's sites are numbered in the order in which the structure lists them."], "caution": "Some of these results are doubtful; see the notes after them.", "structure": {"cell": {"a": 6.032, "b": 10.429, "c": 6.03, "beta": 109.64}, "sites": [["Y", "4i", 0.2391, 0, 0.7615], ["Y", "8j", 0.2416, 0.1738, 0.2466], ["N", "2a", 0, 0, 0], ["N", "4g", 0, 0.3318, 0], ["N", "4h", 0, 0.1668, 0.5]], "relaxed_in": "r²SCAN", "starting_structure": "a calculated one from the Alexandria database"}, "values": {"formation_energy_with_its_atom_put_in_its_element_eV": 3.89, "the_same_with_no_atom_moved_eV": 5.86, "element_as": "hcp Y (space group P6_3/mmc, ferromagnetic in r²SCAN, unlike the real metal; the moments lower that metal by about 40 meV per Y atom)", "change_of_net_moment_muB": null}, "ground_state": {"method": "r²SCAN", "program": "dft", "energy_above_hull_meV_per_atom": 10, "magnetic_order": "none"}, "notes_on_the_results": {"notes": ["Of the sites that DFT relaxed, the cheapest is Y2.", "Relaxing moves the nearest atoms: 5 N by 0.21 Å outwards on average.", "A learned potential (PET-OMat) gave DFT its first guesses, and found no other low minimum by pushing the atoms around this vacancy. Also relaxed: Y1, 0.26 eV higher (its largest move is N's 0.22 Å). That comparison is only on the relaxation's coarser k-points.", "The crystal lies above a mixture that has elemental Y, so Y's chemical potential in it may be above the element's, which would raise the energy by as much."]}, "run_times": {"this_property": ["The learned potential PET-OMat, relaxations of a supercell with a vacancy (54 atoms, 2 defect positions): 29 s on 16 vCPUs (Intel Xeon).", "r²SCAN relaxation in a fixed cell, 3 runs (24 k-points): from 24 s (54 atoms, 5 steps) to 65 s (55 atoms, 4 steps) on 16 vCPUs, summing to 2.4 min.", "r²SCAN single point, 4 runs: from 13 s (11 atoms, 120 k-points) to 2.0 min (54 atoms, 24 k-points) on 4 vCPUs, summing to 4.9 min.", "r²SCAN single point (54 atoms, 180 k-points): 3.7 min on 16 vCPUs (Intel Xeon).", "Together these used 2.1 vCPU-hours.", "Its runs, timed or not, include those on the perfect crystal, but not any shared ones behind its element's energy."]}}